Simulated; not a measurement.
{"formula": "KMgH3", "space_group": "Pm-3m", "property": "large polarons", "method": {"name": "r²SCAN, by Fröhlich's model and Feynman's solution of it, from the band masses, the Born charges and the vibrations at Γ", "program": "dft", "known_error": "In our tests on six simple semiconductors and halides, the electrons' coupling lay within 20% of the value that follows from measurements in five (listed by Devreese, arXiv:cond-mat/0004497) and was half of it in CuCl (whose measured phonon we took from memory), and holes, edges of d or f bands and compounds of Pb, Bi or Po weren't tested."}, "notes": ["Masses are in electron masses, at the polar phonons' energy from each band edge, and α is the Fröhlich coupling. The model leaves out short-range forces, which can trap a carrier whatever its α.", "The remaining notes are on the crystal's structure and ground state.", "The gap in r²SCAN is typically 20 to 30% too narrow, by our tests."], "caution": "The crystal's structure or ground state is in some doubt; see the notes after the results.", "values": {"electron_frohlich_coupling": 1.18, "electron_polaron_binding_meV": 153, "electron_polaron_mass_m_e": 0.46, "hole_frohlich_coupling": 1.75, "hole_polaron_binding_meV": 227, "hole_polaron_mass_m_e": 1.1, "mean_longitudinal_polar_phonon_meV": 127}, "structure": {"cell": {"a": 3.992}, "sites": [["K", "1a", 0, 0, 0], ["Mg", "1b", 0.5, 0.5, 0.5], ["H", "3c", 0, 0.5, 0.5]], "relaxed_in": "r²SCAN", "starting_structure": "a measured one from the Crystallography Open Database"}, "ground_state": {"method": "r²SCAN", "program": "dft", "energy_above_hull_meV_per_atom": 0, "magnetic_order": "none"}, "notes_on_the_results": {"notes": ["ε∞ is 3.29 and ε₀ is 8.46, and 1/ε∞ − 1/ε₀, as a mean over directions, is 0.185. The longitudinal polar modes that screen most lie between 113 and 162 meV.", "Electrons, at R: the conductivity mass is 0.37, and α uses ⟨√m⟩² = 0.37. Summed over the polar modes, α is 1.18, and with a mean phonon of 127 meV the length √(ħ/2mω) is 8.9 Å. The polaron is bound by 153 meV, and its mass is 0.46.", "Holes, at X: the conductivity mass is 0.76, and α uses ⟨√m⟩² = 0.82. Summed over the polar modes, α is 1.75, and with a mean phonon of 127 meV the length √(ħ/2mω) is 6.0 Å. The polaron is bound by 227 meV, and its mass is 1.1. With the band's anisotropy, the coupling is taken to add to the polaron's mass as α = 1.93 would in a round band. By direction and band, the masses run from about 0.57 to 2.0 or more, so one mass stands for them only roughly.", "The remaining notes are on the crystal's structure and ground state.", "Learned potentials relaxed some other structures of this formula and put them higher, and DFT didn't calculate them, so one may still be lower."]}, "run_times": {"this_property": ["r²SCAN DFPT Γ-point phonons, permittivity and Born charges with their ground state (5 atoms, 128 k-points, further k-points of its own for the field's response): 12 s on 4 vCPUs (AMD EPYC).", "r²SCAN single point with band energies, 2 runs (5 atoms, 128 k-points): 4 s (bands at 49 k-points) and 5 s (bands at 56 k-points) on 4 vCPUs (AMD EPYC).", "Together these used 84 vCPU-seconds."]}}